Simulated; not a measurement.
{"formula": "CoRh3Pt2", "space_group": "C2/m", "property": "plasma frequency and Fermi velocity", "method": {"name": "r²SCAN", "program": "The DFT code and BoltzTraP2 26.3.1", "known_error": "In our tests on 28 metals, its plasma frequencies missed the measured ones by 13% in the median and were mostly too high, most of all in the magnets Fe and FeSn, at 1.7 and 2.6 times the measured."}, "notes": ["The sums over the Fermi surface are at 300 K, without spin–orbit coupling. The plasma frequency is Drude's, unscreened. All electrons are taken to have one mean free path λ, which isn't calculated. Correlations that make electrons heavier are left out.", "These are the figures of the magnetic order that is given, and can change much with that order.", "The remaining notes are on the crystal's structure and ground state.", "r²SCAN puts the magnetic metals Cr, Fe and Co too low in energy beside many of their compounds, so one that has been made can seem unstable, most of all where that element is among its competing phases.", "r²SCAN can give a metal moments that are too large, or that the real one lacks, and can choose the wrong order."], "caution": "The crystal's structure or ground state is in some doubt; see the notes after the results.", "values": {"plasma_frequency_eV": 4.89, "rms_fermi_velocity_1e5_m_per_s": 3.32, "resistivity_times_mean_free_path_1e-16_ohm_m2": 7.69, "lowest_plasma_frequency_eV": 2.32, "highest_plasma_frequency_eV": 6.47, "resistivity_times_mean_free_path_along_best_axis_1e-16_ohm_m2": 4.62, "resistivity_times_mean_free_path_along_worst_axis_1e-16_ohm_m2": 22.5}, "structure": {"cell": {"a": 13.378, "b": 2.697, "c": 4.688, "beta": 96.85}, "sites": [["Co", "2a", 0, 0, 0], ["Rh", "2d", 0, 0.5, 0.5], ["Rh", "4i", 0.1627, 0, 0.3875], ["Pt", "4i", 0.3392, 0, 0.1125]], "relaxed_in": "r²SCAN", "starting_structure": "a calculated one from the Alexandria database"}, "ground_state": {"method": "r²SCAN", "program": "dft", "energy_above_hull_meV_per_atom": 59, "magnetic_order": "antiferromagnetic", "kind_of_order_is_decided_in_this_method": false}, "notes_on_the_results": {"notes": ["The plasma frequency is 6.47 eV along b, 4.95 along c and 2.32 normal to the bc plane, with a root mean square of 4.89. On their own k-mesh, these sums have 1.16 states per eV and atom at the Fermi level.", "The resistivity times λ is 4.62 × 10⁻¹⁶ Ω m² along b, 7.74 along c and 22.5 normal to the bc plane, with a harmonic mean of 7.69.", "These figures aren't quite converged: between the two densest k-meshes that gave a result, the lowest, the middle and the highest plasma frequency differ by 0.21, 0.08 and 0.05 eV, and their root mean square by 2%.", "The remaining notes are on the crystal's structure and ground state.", "The magnetic order is undecided, since the lowest states are too close to rank with confidence."]}, "run_times": {"this_property": ["r²SCAN single point with band energies, 94 runs (24 atoms, 280 k-points, spin-polarised): from 68 s (bands at 161 k-points) to 5.4 min (bands at 184 k-points) on 16 vCPUs, summing to 3.2 h.", "BoltzTraP2, band interpolation and Boltzmann transport, 4 runs (24 atoms): from 6 s (86 bands, 72 irreducible k-points) to 39 s (88 bands, 1,256 irreducible k-points) on 4 vCPUs (AMD EPYC), summing to 70 s.", "BoltzTraP2, band interpolation and Boltzmann transport (24 atoms, 88 bands, 3,504 irreducible k-points): 1.8 min on 32 vCPUs (AMD EPYC).", "Together these used 52 vCPU-hours."]}}